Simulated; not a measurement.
{"series": "H₂O splitting across Zr–O in amorphous films", "what_changes": "the film", "about": "These values are gathered from the members' own records, and the series may have further members that aren't given here. A pair of members is compared in the methods that have both. The methods disagree on it if two put it in opposite orders, each by more than any stated margin, and it's otherwise too close to tell if one is within that margin. Signs are counted likewise. A percentage is null where the mean size is within the margin. Agreement between methods doesn't show that they're right.", "quantities": [{"quantity": "the lowest energy of reaction, in eV", "methods_and_checks": ["Plane-wave PAW DFT in VASP 6.6.1, at Γ, in periodic amorphous cells with no surface, which a learned potential quenched or annealed and DFT relaxed. The learned potential PET-MAD searched the bonds, and r²SCAN+rVV10 repeated a few. The other methods are single points at its structures. A molecule H–Y splits across a bond M–X, to give M–Y and X–H. It reacts, with no second one to help it, and energies have no zero-point term. A top is a path's highest saddle, and its barrier counts from the lowest minimum found before it, inside the film. A lowest value is among the few bonds that DFT repeated, and a typical one is a mean over about three near the potential's median. Energies over the free gas include the strain of making room in a cell of fixed volume, which a surface would spare, and which can outweigh the bonds' own energies in a dense film or for a large molecule. At a metal, Y usually ends among several cations, of which M is only one and needn't be the nearest, so a film's different bonds can give much the same products. In a silicate X may have no second Si, so that the reaction there cuts no bridge between two Si. These reactions missed our thin check against measurements: the lowest energies of reaction were about 1.1 eV (530%) too low, the measured ones lay between our lowest and typical ones, and one of three orders was wrong. In small molecules all four functionals put such tops about 0.2 eV (15%) under CCSD(T)'s, so their agreement doesn't bound the error. A typical value is also unsure by about 0.2 eV (11 to 27%), from the choice of bonds. In films with a metal, a harder search moved values by up to 0.4 eV (about half their size), and a large molecule's typical ones by far more."], "members": [{"member": "amorphous ZrO₂", "note": "M and X stay bonded.", "r²SCAN+rVV10": -1.26, "r²SCAN": -0.96, "rev-vdW-DF2": -1.05, "PBE0-D3(BJ)": -1.09}, {"member": "amorphous ZrSiO₄", "note": "M and X stay bonded.", "r²SCAN+rVV10": -1.56, "r²SCAN": -1.3, "rev-vdW-DF2": -1.31, "PBE0-D3(BJ)": -1.47}, {"member": "amorphous Zr₂Al₂O₇", "r²SCAN+rVV10": -1.0, "r²SCAN": -0.7, "rev-vdW-DF2": -0.8, "PBE0-D3(BJ)": -0.87}], "agreement": {"margin": 0.1, "all methods": {"on_each_member's_sign": {"agree": 3, "disagree": 0}, "on_each_pair's_order": {"agree": 3, "disagree": 0}}, "r²SCAN against r²SCAN+rVV10": {"on_each_member's_sign": {"agree": 3, "disagree": 0}, "on_each_pair's_order": {"agree": 3, "disagree": 0}, "mean_difference": 0.287, "mean_absolute_difference_as_percent_of_the_mean_size": 22.5, "mean_absolute_difference_in_changes_between_members_as_percent_of_their_mean_size": 7.1}, "rev-vdW-DF2 against r²SCAN+rVV10": {"on_each_member's_sign": {"agree": 3, "disagree": 0}, "on_each_pair's_order": {"agree": 3, "disagree": 0}, "mean_difference": 0.22, "mean_absolute_difference_as_percent_of_the_mean_size": 17.3, "mean_absolute_difference_in_changes_between_members_as_percent_of_their_mean_size": 8.9}, "PBE0-D3(BJ) against r²SCAN+rVV10": {"on_each_member's_sign": {"agree": 3, "disagree": 0}, "on_each_pair's_order": {"agree": 3, "disagree": 0}, "mean_difference": 0.13, "mean_absolute_difference_as_percent_of_the_mean_size": 10.2, "mean_absolute_difference_in_changes_between_members_as_percent_of_their_mean_size": 14.3}}}, {"quantity": "a typical top over the free gas, in eV", "methods_and_checks": ["Plane-wave PAW DFT in VASP 6.6.1, at Γ, in periodic amorphous cells with no surface, which a learned potential quenched or annealed and DFT relaxed. The learned potential PET-MAD searched the bonds, and r²SCAN+rVV10 repeated a few. The other methods are single points at its structures. A molecule H–Y splits across a bond M–X, to give M–Y and X–H. It reacts, with no second one to help it, and energies have no zero-point term. A top is a path's highest saddle, and its barrier counts from the lowest minimum found before it, inside the film. A lowest value is among the few bonds that DFT repeated, and a typical one is a mean over about three near the potential's median. Energies over the free gas include the strain of making room in a cell of fixed volume, which a surface would spare, and which can outweigh the bonds' own energies in a dense film or for a large molecule. At a metal, Y usually ends among several cations, of which M is only one and needn't be the nearest, so a film's different bonds can give much the same products. In a silicate X may have no second Si, so that the reaction there cuts no bridge between two Si. These reactions missed our thin check against measurements: the lowest energies of reaction were about 1.1 eV (530%) too low, the measured ones lay between our lowest and typical ones, and one of three orders was wrong. In small molecules all four functionals put such tops about 0.2 eV (15%) under CCSD(T)'s, so their agreement doesn't bound the error. A typical value is also unsure by about 0.2 eV (11 to 27%), from the choice of bonds. In films with a metal, a harder search moved values by up to 0.4 eV (about half their size), and a large molecule's typical ones by far more."], "members": [{"member": "amorphous ZrO₂", "note": "It's over 3 bonds. M and X stay bonded at 3 of them.", "r²SCAN+rVV10": 1.55, "r²SCAN": 1.84, "rev-vdW-DF2": 1.72, "PBE0-D3(BJ)": 1.59}, {"member": "amorphous ZrSiO₄", "note": "It's over 3 bonds. M and X stay bonded at 3 of them. A doubt at one of them: The path's own end is only 0.11 eV under its top, so the way on to the products' lowest form may pass higher. A doubt at one of them: With the gas taken from the path's start, the film relaxes to a form 0.11 eV over its first, so energies over the bare film may be too high by as much, and the barrier off by as much.", "r²SCAN+rVV10": 1.16, "r²SCAN": 1.42, "rev-vdW-DF2": 1.29, "PBE0-D3(BJ)": 1.28}, {"member": "amorphous Zr₂Al₂O₇", "note": "It's over 2 bonds. The potential found a path of this reaction's own at only 10 of 24 random bonds. Of the 3 typical bonds studied, the molecule splits at another bond first at 1. M and X stay bonded at 2 of them. A doubt at one of them: The path's stretches weren't all joined by saddles' own descents, so it may have a further hump. A doubt at one of them: The path's stretches weren't all joined by saddles' own descents, so it may have a further hump. The path's own end is only 0.00 eV under its top, so the way on to the products' lowest form may pass higher.", "r²SCAN+rVV10": 1.99, "r²SCAN": 2.27, "rev-vdW-DF2": 2.16, "PBE0-D3(BJ)": 1.99}], "agreement": {"margin": 0.1, "all methods": {"on_each_member's_sign": {"agree": 3, "disagree": 0}, "on_each_pair's_order": {"agree": 3, "disagree": 0}}, "r²SCAN against r²SCAN+rVV10": {"on_each_member's_sign": {"agree": 3, "disagree": 0}, "on_each_pair's_order": {"agree": 3, "disagree": 0}, "mean_difference": 0.277, "mean_absolute_difference_as_percent_of_the_mean_size": 17.7, "mean_absolute_difference_in_changes_between_members_as_percent_of_their_mean_size": 3.6}, "rev-vdW-DF2 against r²SCAN+rVV10": {"on_each_member's_sign": {"agree": 3, "disagree": 0}, "on_each_pair's_order": {"agree": 3, "disagree": 0}, "mean_difference": 0.157, "mean_absolute_difference_as_percent_of_the_mean_size": 10.0, "mean_absolute_difference_in_changes_between_members_as_percent_of_their_mean_size": 4.8}, "PBE0-D3(BJ) against r²SCAN+rVV10": {"on_each_member's_sign": {"agree": 3, "disagree": 0}, "on_each_pair's_order": {"agree": 3, "disagree": 0}, "mean_difference": 0.0533, "mean_absolute_difference_as_percent_of_the_mean_size": 3.4, "mean_absolute_difference_in_changes_between_members_as_percent_of_their_mean_size": 14.5}}}, {"quantity": "a typical energy of reaction, in eV", "methods_and_checks": ["Plane-wave PAW DFT in VASP 6.6.1, at Γ, in periodic amorphous cells with no surface, which a learned potential quenched or annealed and DFT relaxed. The learned potential PET-MAD searched the bonds, and r²SCAN+rVV10 repeated a few. The other methods are single points at its structures. A molecule H–Y splits across a bond M–X, to give M–Y and X–H. It reacts, with no second one to help it, and energies have no zero-point term. A top is a path's highest saddle, and its barrier counts from the lowest minimum found before it, inside the film. A lowest value is among the few bonds that DFT repeated, and a typical one is a mean over about three near the potential's median. Energies over the free gas include the strain of making room in a cell of fixed volume, which a surface would spare, and which can outweigh the bonds' own energies in a dense film or for a large molecule. At a metal, Y usually ends among several cations, of which M is only one and needn't be the nearest, so a film's different bonds can give much the same products. In a silicate X may have no second Si, so that the reaction there cuts no bridge between two Si. These reactions missed our thin check against measurements: the lowest energies of reaction were about 1.1 eV (530%) too low, the measured ones lay between our lowest and typical ones, and one of three orders was wrong. In small molecules all four functionals put such tops about 0.2 eV (15%) under CCSD(T)'s, so their agreement doesn't bound the error. A typical value is also unsure by about 0.2 eV (11 to 27%), from the choice of bonds. In films with a metal, a harder search moved values by up to 0.4 eV (about half their size), and a large molecule's typical ones by far more."], "members": [{"member": "amorphous ZrO₂", "note": "It's over 3 bonds. M and X stay bonded at 3 of them.", "r²SCAN+rVV10": 0.13, "r²SCAN": 0.43, "rev-vdW-DF2": 0.33, "PBE0-D3(BJ)": 0.21}, {"member": "amorphous ZrSiO₄", "note": "It's over 3 bonds. M and X stay bonded at 3 of them. A doubt at one of them: With the gas taken from the path's start, the film relaxes to a form 0.11 eV over its first, so energies over the bare film may be too high by as much, and the barrier off by as much.", "r²SCAN+rVV10": 0.52, "r²SCAN": 0.79, "rev-vdW-DF2": 0.69, "PBE0-D3(BJ)": 0.66}, {"member": "amorphous Zr₂Al₂O₇", "note": "It's over 3 bonds. The potential found a path of this reaction's own at only 10 of 24 random bonds. M and X stay bonded at 3 of them.", "r²SCAN+rVV10": 1.44, "r²SCAN": 1.71, "rev-vdW-DF2": 1.66, "PBE0-D3(BJ)": 1.4}], "agreement": {"margin": 0.1, "all methods": {"on_each_member's_sign": {"agree": 3, "disagree": 0}, "on_each_pair's_order": {"agree": 3, "disagree": 0}}, "r²SCAN against r²SCAN+rVV10": {"on_each_member's_sign": {"agree": 3, "disagree": 0}, "on_each_pair's_order": {"agree": 3, "disagree": 0}, "mean_difference": 0.28, "mean_absolute_difference_as_percent_of_the_mean_size": 40.2, "mean_absolute_difference_in_changes_between_members_as_percent_of_their_mean_size": 2.3}, "rev-vdW-DF2 against r²SCAN+rVV10": {"on_each_member's_sign": {"agree": 3, "disagree": 0}, "on_each_pair's_order": {"agree": 3, "disagree": 0}, "mean_difference": 0.197, "mean_absolute_difference_as_percent_of_the_mean_size": 28.2, "mean_absolute_difference_in_changes_between_members_as_percent_of_their_mean_size": 3.8}, "PBE0-D3(BJ) against r²SCAN+rVV10": {"on_each_member's_sign": {"agree": 3, "disagree": 0}, "on_each_pair's_order": {"agree": 3, "disagree": 0}, "mean_difference": 0.06, "mean_absolute_difference_as_percent_of_the_mean_size": 12.4, "mean_absolute_difference_in_changes_between_members_as_percent_of_their_mean_size": 13.7}}}]}